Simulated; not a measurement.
{"film": "Rh", "face": "Rh(111)", "precursor": "Rh(C2H4)2(acac)", "co_reactants": ["O2", "NH3"], "abbreviations": {"Hacac": "acetylacetone (enol), C5H8O2", "acac": "acetylacetonate, C5H7O2"}, "about": "A calculated cycle of thermal atomic layer deposition (ALD), in growth on one face of the film itself, so it says nothing of nucleation on another material. Its values are calculated, and use a measurement only where they say so. The precursor and the process may never have been tried, and volatility wasn't calculated. * marks an adsorbed species, (g) a gas and (s) a solid. Formulas show which atoms are joined, and no multiple bonds.", "caveat": "In rev-vdW-DF2's tests of this slab with Cl, CO and an adatom, a finer k-mesh than the energies' moved an energy of adsorption by up to 0.01 eV (0.6%), a wider cell (where the site was the same) by 0.04 eV (2.1%), and more held layers by 0.06 eV (3.0%), where the percentages are of those energies' mean size. The clean slab has no moment in rev-vdW-DF2, but r²SCAN+rVV10 has a magnetic state that is 3 meV an atom lower, which isn't used.", "series": ["Thermal ALD on Rh(111) with O2 and then NH3, in which the metal's precursor changes", "Thermal ALD on Rh(111) from Rh(C2H4)2(acac), in which the co-reactant changes", "Thermal ALD from Rh(C2H4)2(acac) and O2 and then NH3, in which the film or its face changes"], "conditions": "Rh(C2H4)2(acac) at 10 Pa for 2 s, then O2 at 100 Pa for 10 s, then NH3 at 100 Pa for 10 s, each followed by 5 s in vacuum.", "method": {"slab": "The slab was cut from the crystal at rev-vdW-DF2's lattice (a = 3.811 Å), and is 6.6 Å thick, with its lowest 50% of atoms held.", "dft": "Plane-wave PAW DFT in our DFT code. Each adsorbed fragment and each step was calculated alone on a slab about 11 to 14 Å wide. Learned potentials proposed poses and paths, and rev-vdW-DF2 gave the structures and the adsorbates' harmonic vibrations. r²SCAN+rVV10, optB88-vdW and RPBE are single points on those. optB88-vdW is close kin to rev-vdW-DF2, so their agreement shows little. RPBE has no dispersion, and can leave a molecule unbound on those structures, which acts as a false barrier to its landing, so its kinetics means little for bulky precursors.", "network": "The steps were listed by rule: the loss of each ligand, the scissions of small fragments, chosen transfers of H and of ligands, and the ways to volatile products. A step outside that list may be faster. A metal complex or silane that any of our cycles doses is taken only in the pose in which it lands, even where a step makes it on the face. Some have a form that is lower by 0.2 to about 2 eV, so such a step can be far too slow. A larger ligand breaks down only by the one or two routes that a rough search with the learned potential PET-MAD found easiest, and takes H in one order. That choice matters: for one Ru precursor, adding other cycles' carbon fragments cut the growth 7 to 600 times, and the precursor's own deposition thousands of times.", "rates": "Harmonic transition-state theory, on the adsorbates' own modes less a saddle's lowest, with those under 50 cm⁻¹ raised to that, and ideal gases with their full entropy. There's no tunnelling, and equivalent paths count once. Diffusion and a molecule's landing in its adsorbed state are assumed to have no barrier. An atom joins or leaves a solid, with no barrier, as a bare adatom. On a flat face a lone one usually lies well above the solid, so the last ligand may leave more easily at a real step or island. A metal atom can also do so with one of the face's O, as at a kink, and in a further run with one halogen. Either can give etching, which may or may not be real. Where DFT's layers of a compound film's own elements, or of Al or Zn, gather into islands, atoms also pass straight between those and the solids, which can speed etching as well as growth, though a step's values are a lone adatom's. Other atoms first have to leave theirs.", "simulation": "Our own mean-field rate equations, with 15 sites a nm² and nothing fitted to measurements, ran from the clean face for up to 100 cycles. Residues can go on building up for thousands, so even a growth that isn't marked as still changing may later fall, or stop. By-products never return, one with a metal, Si or B but no C or H leaves no faster than its vapour pressure in that functional allows (where it isn't also a reactant, and the calculated solids and 100 Pa of O2 can make it up; RPBE's is often many powers of ten above the others', and can give false etching), and the face keeps its structure. In a cycle, residues stay on top and block the face, and a solid that their chemical potentials favour is only noted. The precursor was also run by itself, on the steps that all its cycles on this face share, and once more with its metal's carbides, nitrides, oxides and phosphides free to grow and one atomic layer of the film within reach. Any carbon of its own can also become graphite, with no barrier, in a third such run, and in no other. In those three its own O, and its N except on a nitride, are crowded as its other fragments are. No other solid has a surface of its own, so the model can miss the growth of an oxide that ends a real window. The cycles ended sooner only where they repeated exactly, or were very slow to integrate. Any others are marked as still changing if their deposit varied by over 5% plus 0.005 atoms a nm² in the last 30, unless they swing. A swing's mean can depend on the time steps. Bare foreign adatoms that are under 1e-20 a site name no solid, unless the face also holds islands of them, or bare carbon chains.", "crowding": "A fragment's binding weakens as in DFT's layers of it, or of one with the same two or more atoms other than H, and steeply beyond the densest, which a small cell can make too sharp for a large ligand. Any other, and NH3, is raised by the layer's spreading pressure times its van der Waals footprint, and if it's volatile by at most its binding. Any attraction in DFT's layers is left out, unless single atoms gather into islands. A gas with a calculated vapour pressure counts as volatile above 1e-4 Pa, a sharp switch that can itself start or stop the growth. Only this cycle's own layers lend their curves, so another cycle on this face may crowd the same fragment differently. A molecule that may lie on top of the layer takes almost no room, so one that evaporates slowly can pile up past a layer. A metal complex's saddle is raised as its reactants are, and any other by the mean of its two sides. There are no hydrogen bonds between unlike species, so NH3 and H2O are hindered too much. In 5678 of our rev-vdW-DF2 calculations of a fragment or a saddle in a layer of another, made after this rule was chosen, the mean rise was 0.52 eV, and 0.80 eV by this rule, whose mean error was 0.50 eV (77% of the rises' mean size). 40% of those layers were of O, CO, Cl or F, and 75% on pure metals. A full layer can jam, since a step's products need their whole size in it, which can give a false lack of growth. Growth can be very sensitive to those sizes: making one residue 7% smaller cut one cycle's a hundredfold, and giving fragments that differ only in H their own sizes, in place of one, moved some onsets by over 200 K, in several functionals alike. The model also assumes that H crowds only H, that bare metal atoms crowd only each other, that a co-reactant's own O, N, halogen, Si, B, Al or Zn species crowd only each other (but for O beside a halide or oxide precursor), and that all the rest crowd each other. In DFT's layers those groups do crowd each other. The assumption stands in for a real layer's defects and for reactions on top of it, so the groups' amounts can add up to more than a real face holds. One further run has a single group. Where a layer was calculated in two cells, and its lone fragment binds more strongly in the wider one than in the narrower, that gain is left out, as is any smaller repulsion."}, "checks_against_measurements": ["This model missed our pass mark against published processes (70% of each outcome right, and temperatures within 50 K, better than guessing their median and 75% in order). So did an earlier version, whose cases guided its changes. It ran at its own doses, on flat faces, and is fitted to no case, but wasn't built blind to any. Growth counted, self-limited or not, at any temperature that the paper tried, unless one foreign solid stayed favoured. The figures are rev-vdW-DF2's. Its new cases are too few for a pass. Of 6 processes that grew the metal, it grew it in 3, but all of those are just old cases with one more dose. In 6 that grew an oxide or a nitride, it grew no metal, but nothing else either. For 7 precursors, its temperatures of decomposition were a mean 219 K from the published ones (42% of the absolute temperature; +162 K with its sign), or 120 K (23%; +40 K) if their carbon can become graphite, against 85 K for guessing their median. Many of the published ones are only upper bounds, and one is disputed. On the old cases, which are no test of the changes, it grew the metal in 19 of the 24 that did (RPBE in 4, and rev-vdW-DF2 in 2 if every adsorbate crowds every other), and wrongly in 3 of the 11 that didn't. It was off by 78 K (16%; +58 K) in 18 lowest reported temperatures of growth, against 47 K for guessing, and by 267 K (50%; +255 K) in 8 of decomposition, or 126 K (24%; +37 K) with graphite, against 86 K. Temperatures outside 50 to 650 °C count as those ends, and without graphite 9 of the 15 precursors didn't decompose below 650 °C. Most of the processes that grew the metal burn the ligands of Ru, Rh or Ir, and none confirms the model's growth from a chloride, or of a silicide or an aluminide.", "Against the tabulated enthalpies of 26 whole reactions of 12 precursors (halides, carbonyls and RuO₄), for each molecule of precursor, the mean absolute error was 1.57 eV (47% of the mean size) in rev-vdW-DF2, 1.59 (47%) in r²SCAN+rVV10, 1.94 (57%) in optB88-vdW and 1.76 (52%) in RPBE. Every one was too far uphill in every method, so the methods' spread doesn't show this error. VASP repeated three of them in all but RPBE, and was a further 0.05 to 0.36 eV uphill (2% to 13% of the error). In rev-vdW-DF2, 93 differences between them of over 0.3 eV (5.1 on average) were 15% off, and 95% had the right sign. So rev-vdW-DF2 missed our pass mark (0.5 eV and 15%). For 3 that burn two precursors' ligands, the mean absolute error was 5.53 eV (8.9% of the mean size) in rev-vdW-DF2, 4.46 (7.1%) in r²SCAN+rVV10, 5.67 (9.1%) in optB88-vdW and 4.88 (7.8%) in RPBE. So rev-vdW-DF2 missed our pass mark (the same).", "Against 15 barriers of small molecules on Ru, Rh, Ir and NiAl, derived from measurements (three are those of functionals that match molecular beams, one of them RPBE), the mean absolute error was 0.41 eV (46% of the mean size) in rev-vdW-DF2, 0.50 (55%) in r²SCAN+rVV10, 0.35 (39%) in optB88-vdW and 0.16 (18%) in RPBE. On average rev-vdW-DF2 put the 7 from the gas 0.56 eV (77%) too low, the 5 splittings on the surface 0.29 eV (31%) too low and the 3 recombinations 0.28 eV (22%) too high. In rev-vdW-DF2, 29 differences between them of over 0.2 eV (0.87 on average) were 58% off, and 86% had the right sign. So rev-vdW-DF2 missed our pass mark (0.2 eV and 25%, with differences under 50% off and 85% right in sign). RPBE met it. Trends between faces are barely tested. No measured case had a halogen, a precursor or a large ligand, or was on Mo or a silicide.", "Against 9 binding energies of H, O and small molecules on Ru, Rh and Ir, derived from measurements, the mean absolute error was 0.33 eV (29% of the mean size) in rev-vdW-DF2, 0.49 (43%) in r²SCAN+rVV10, 0.33 (29%) in optB88-vdW and 0.29 (25%) in RPBE. In rev-vdW-DF2, all of them were too strong. RPBE's error is mostly that of NH₃ and two alkanes, which it binds too weakly or not at all. In rev-vdW-DF2, 7 differences between them of over 0.2 eV (0.61 on average) were 25% off, and 100% had the right sign. So rev-vdW-DF2 missed our pass mark (0.2 eV and 25%, with differences under 50% off and 85% right in sign). Trends between faces are barely tested. No measured case had a halogen, a precursor or a large ligand, or was on Mo or a compound."], "this_network": {"fragments": 78, "steps": {"with a saddle": 147, "with an estimated top": 3, "left out for want of a value": 1}, "layers": 18, "left_out": ["CH2* + O* → CH* + OH*"]}, "how_steps_are_given": "Each functional's list is the reaction energy and the barrier (electronic, in eV), and log10 of the rate constant per second at 200, 300 and 400 °C. All are for the bare face, and count from reactants that lie apart, so crowding changes them. A rate is the constant times each reactant's coverage, and a landing's is for one site at its dose's pressure. The bonds and the prefactor are rev-vdW-DF2's, and the prefactor goes with the electronic barrier at 300 °C. The lists of fastest steps rank only scissions, chosen transfers and desorption, and not additions or most other reverse steps, which may be faster.", "cycle": {"simulation": "rev-vdW-DF2's at 275 °C", "outcome": "self-limited growth", "its last cycle's balance for each Rh atom, to two figures, without traces but with side reactions, which an endless supply of gas can make huge": "Rh(C2H4)2(acac)(g) + 6.8 O2(g) → Rh(s) + 0.88 C2H4(g) + 6.3 CO2(g) + 0.91 CO(g) + 3.8 H2(g) + 1.9 H2O(g)", "route": "One closed route along that cycle's net flows, for one unit of Rh. Others run beside it, so its net reaction needn't be the balance. On balance this route takes up no NH3.", "net": {"reaction": "Rh(C2H4)2(acac)(g) + 9 O2(g) → Rh(s) + 9 CO2(g) + 11/2 H2(g) + 2 H2O(g)", "electronic energy, and free energy at 200, 300 and 400 °C with each gas at 1 bar, in eV": {"rev-vdW-DF2": [-35.9, -40.28, -41.03, -41.79], "r²SCAN+rVV10": [-34.94, -39.32, -40.07, -40.83], "optB88-vdW": [-35.92, -40.31, -41.05, -41.81], "RPBE": [-35.6, -39.98, -40.73, -41.49]}, "agreement": "The functionals agree on the sign at 300 °C, where they differ by up to 0.98 eV, or 2% of its mean size.", "by_other_methods": {"about": "Enthalpy at 298 K, partly from measurement. The gases and the solid's free atoms are in each method, in Gaussians, with rev-vdW-DF2's vibrations. The atoms condense by their elements' measured enthalpies of sublimation (CRC Handbook, 2000), and a compound forms from its elements in rev-vdW-DF2. It has no spin–orbit coupling, whose lowering of a heavy atom would put deposition further downhill. No rate or simulation uses it. Against the tabulated enthalpies of 12 reductions of gaseous halides and oxides by H₂, the mean absolute error was 0.46 eV (20% of the mean size) in ωB97M-V, 0.55 (23%) in ωB97M(2) and 0.35 (15%) in CCSD(T). So ωB97M-V missed our pass mark (0.5 eV and 15%). On the 26 reactions by which the slabs' methods were checked, the mean absolute error was 0.72 eV (21% of the mean size) in ωB97M-V, 0.85 (25%) in ωB97M(2) and 0.32 (9.4%) in CCSD(T). On the 3 that burn ligands, the mean absolute error was 1.68 eV (2.7% of the mean size) in ωB97M-V, 1.68 (2.7%) in ωB97M(2) and 0.32 (2.1%) in CCSD(T) (on the 1 that gave a value). No scored case had Rh or Ir.", "enthalpy_at_25_°C_eV": {"CCSD(T)": -38.8, "ωB97M-V": -38.32, "ωB97M(2)": -38.22}}}, "doses": [{"dose": "Rh(C2H4)2(acac)", "sum": "Rh(C2H4)2(acac)(g) + 2 O* → Rh(s) + 2 CO2(g) + 11/2 H2(g) + 2 CHC* + 2 CH* + C*", "steps": [{"step": "Rh(C2H4)2(acac)(g) → Rh(C2H4)2(acac)*", "rev-vdW-DF2": [-2.46, 0.0, 3.7, 3.7, 3.6], "r²SCAN+rVV10": [-3.12, 0.0, 3.7, 3.7, 3.6], "optB88-vdW": [-2.48, 0.0, 3.7, 3.7, 3.6], "RPBE": [0.47, 0.47, -8.3, -7.4, -6.8]}, {"step": "Rh(C2H4)2(acac)* → Rh(CH3C(O)CHC(CH2)O)(C2H4)2* + H*", "rev-vdW-DF2": [-0.34, 0.45, 9.5, 10.1, 10.5], "r²SCAN+rVV10": [-0.42, 0.39, 10.1, 10.6, 10.9], "optB88-vdW": [-0.22, 0.54, 8.4, 9.2, 9.8], "RPBE": [-0.2, 0.55, 8.3, 9.1, 9.7], "bonds_at_the_saddle": "C–H 1.40 Å", "log10_prefactor": 14.0}, {"step": "Rh(CH3C(O)CHC(CH2)O)(C2H4)2* → Rh(C2H4)2* + CH3C(O)CHC(CH2)O*", "rev-vdW-DF2": [0.05, 0.43, 9.0, 9.8, 10.4], "r²SCAN+rVV10": [0.03, 0.37, 9.6, 10.3, 10.8], "optB88-vdW": [0.04, 0.36, 9.7, 10.4, 10.9], "RPBE": [-0.23, 0.31, 10.2, 10.8, 11.2], "bonds_at_the_saddle": "Rh–O 2.47 Å", "log10_prefactor": 13.6}, {"step": "CH3C(O)CHC(CH2)O* → CH2C(O)CHC(CH2)O* + H*", "rev-vdW-DF2": [-0.4, 0.26, 10.7, 10.9, 11.1], "r²SCAN+rVV10": [-0.52, 0.2, 11.3, 11.4, 11.6], "optB88-vdW": [-0.29, 0.39, 9.3, 9.8, 10.2], "RPBE": [-0.12, 0.52, 7.9, 8.7, 9.2], "bonds_at_the_saddle": "C–H 1.44 Å", "log10_prefactor": 13.2}, {"step": "CH2C(O)CHC(CH2)O* → CH2C(O)CHC(CH)O* + H*", "rev-vdW-DF2": [0.54, 1.13, 3.2, 5.1, 6.4], "r²SCAN+rVV10": [0.63, 1.24, 2.0, 4.1, 5.5], "optB88-vdW": [0.62, 1.2, 2.4, 4.4, 5.8], "RPBE": [0.38, 0.99, 4.7, 6.3, 7.4], "bonds_at_the_saddle": "C–H 1.58 Å", "log10_prefactor": 15.0}, {"step": "CH2C(O)CHC(CH)O* → CH2C(O)CHCO* + CH*", "rev-vdW-DF2": [-0.68, 0.52, 7.8, 8.7, 9.4], "r²SCAN+rVV10": [-0.86, 0.52, 7.8, 8.7, 9.4], "optB88-vdW": [-0.59, 0.6, 7.0, 8.1, 8.8], "RPBE": [-0.45, 0.65, 6.4, 7.6, 8.4], "bonds_at_the_saddle": "C–C 1.82 Å", "log10_prefactor": 13.3}, {"step": "Rh(C2H4)2* → Rh(C2H4)* + C2H4*", "rev-vdW-DF2": [-0.11, 0.09, 11.3, 11.4, 11.5], "r²SCAN+rVV10": [-0.08, 0.11, 11.2, 11.4, 11.5], "optB88-vdW": [-0.11, 0.11, 11.2, 11.3, 11.4], "RPBE": [-0.23, 0.16, 10.7, 10.9, 11.1], "bonds_at_the_saddle": "Rh–C 2.60 Å", "log10_prefactor": 12.3}, {"step": "CH2C(O)CHCO* → CH2C(CH)O* + CO*", "rev-vdW-DF2": [-0.26, 0.82, 5.4, 6.9, 7.9], "r²SCAN+rVV10": [-0.28, 0.91, 4.4, 6.1, 7.3], "optB88-vdW": [-0.23, 0.81, 5.5, 7.0, 8.0], "RPBE": [-0.44, 0.6, 7.7, 8.8, 9.6], "bonds_at_the_saddle": "C–C 1.83 Å", "log10_prefactor": 14.1}, {"step": "CH2C(CH)O* → CH2C(C)O* + H*", "rev-vdW-DF2": [-0.1, 0.45, 10.3, 10.9, 11.4], "r²SCAN+rVV10": [-0.17, 0.56, 9.1, 10.0, 10.6], "optB88-vdW": [-0.02, 0.47, 10.1, 10.8, 11.3], "RPBE": [-0.04, 0.23, 12.6, 12.9, 13.1], "bonds_at_the_saddle": "C–H 1.55 Å", "log10_prefactor": 14.9}, {"step": "CH2C(C)O* → CH2CO* + C*", "rev-vdW-DF2": [-0.29, 0.55, 8.4, 9.3, 10.0], "r²SCAN+rVV10": [-0.39, 0.65, 7.3, 8.5, 9.3], "optB88-vdW": [-0.27, 0.54, 8.5, 9.4, 10.1], "RPBE": [-0.27, 0.39, 10.1, 10.8, 11.2], "bonds_at_the_saddle": "C–C 1.99 Å", "log10_prefactor": 14.2}, {"step": "Rh(C2H4)* → Rh* + C2H4*", "rev-vdW-DF2": [0.35, 0.52, 6.8, 7.7, 8.4], "r²SCAN+rVV10": [0.32, 0.46, 7.4, 8.2, 8.8], "optB88-vdW": [0.35, 0.52, 6.7, 7.7, 8.3], "RPBE": [0.61, 0.83, 3.4, 4.9, 6.0], "bonds_at_the_saddle": "Rh–C 2.78 Å", "log10_prefactor": 12.3}, {"step": "CH2CO* → CHCO* + H*", "rev-vdW-DF2": [-0.17, 0.5, 9.6, 10.3, 10.8], "r²SCAN+rVV10": [-0.14, 0.56, 8.9, 9.7, 10.3], "optB88-vdW": [-0.12, 0.55, 9.0, 9.8, 10.4], "RPBE": [-0.26, 0.4, 10.6, 11.2, 11.6], "bonds_at_the_saddle": "C–H 1.54 Å", "log10_prefactor": 14.7}, {"step": "C2H4* → CH2CH* + H*", "times": "2", "rev-vdW-DF2": [-0.07, 0.45, 9.0, 9.5, 9.9], "r²SCAN+rVV10": [-0.17, 0.44, 9.0, 9.6, 10.0], "optB88-vdW": [0.08, 0.56, 7.8, 8.6, 9.1], "RPBE": [0.13, 0.62, 7.2, 8.1, 8.7], "bonds_at_the_saddle": "C–H 1.61 Å", "log10_prefactor": 13.5}, {"step": "CHCO* → CO* + CH*", "rev-vdW-DF2": [-1.19, 0.24, 11.0, 11.4, 11.7], "r²SCAN+rVV10": [-1.33, 0.2, 11.4, 11.8, 12.0], "optB88-vdW": [-1.13, 0.32, 10.1, 10.7, 11.0], "RPBE": [-1.11, 0.31, 10.2, 10.8, 11.1], "bonds_at_the_saddle": "C–C 1.59 Å", "log10_prefactor": 13.5}, {"step": "CH2CH* → C2H2* + H*", "times": "2", "rev-vdW-DF2": [-0.42, 0.22, 11.4, 11.7, 11.9], "r²SCAN+rVV10": [-0.46, 0.21, 11.4, 11.7, 11.9], "optB88-vdW": [-0.37, 0.27, 10.8, 11.2, 11.5], "RPBE": [-0.35, 0.28, 10.8, 11.1, 11.4], "bonds_at_the_saddle": "C–H 1.50 Å", "log10_prefactor": 13.6}, {"step": "C2H2* → CHC* + H*", "times": "2", "rev-vdW-DF2": [0.27, 0.97, 4.6, 6.2, 7.3], "r²SCAN+rVV10": [0.17, 0.93, 5.1, 6.6, 7.7], "optB88-vdW": [0.4, 1.09, 3.3, 5.1, 6.4], "RPBE": [0.39, 1.09, 3.3, 5.1, 6.4], "bonds_at_the_saddle": "C–H 1.61 Å", "log10_prefactor": 14.7}, {"step": "CO* + O* → CO2*", "times": "2", "rev-vdW-DF2": [0.95, 1.43, -2.1, 0.6, 2.5], "r²SCAN+rVV10": [1.12, 1.54, -3.2, -0.3, 1.7], "optB88-vdW": [0.86, 1.39, -1.6, 1.0, 2.9], "RPBE": [0.38, 1.36, -1.2, 1.3, 3.1], "bonds_at_the_saddle": "O–C 1.78 Å", "log10_prefactor": 13.2}, {"step": "CO2* → CO2(g)", "times": "2", "rev-vdW-DF2": [0.17, 0.17, 12.3, 12.4, 12.5], "r²SCAN+rVV10": [0.27, 0.27, 11.3, 11.6, 11.8], "optB88-vdW": [0.23, 0.23, 11.7, 11.9, 12.1], "RPBE": [-0.11, 0.0, 13.0, 13.1, 13.1], "log10_prefactor": 14.0}, {"step": "2 H* → H2*, with no saddle by assumption", "times": "11/2", "note": "Many starts of H2* fell apart as they relaxed on the learned potential PET-MAD, so the simulation lets it split and rejoin with no saddle, beside any path that has one. DFT didn't test that.", "reaction_energy_eV": {"rev-vdW-DF2": 0.57, "r²SCAN+rVV10": 0.62, "optB88-vdW": 0.53, "RPBE": 0.53}}, {"step": "H2* → H2(g)", "times": "11/2", "rev-vdW-DF2": [0.47, 0.47, 9.4, 10.2, 10.7], "r²SCAN+rVV10": [0.65, 0.65, 7.4, 8.6, 9.3], "optB88-vdW": [0.39, 0.39, 10.3, 10.9, 11.3], "RPBE": [0.22, 0.22, 12.0, 12.3, 12.6], "log10_prefactor": 14.3}, {"step": "Rh* → Rh(s)", "reaction_energy_eV": {"rev-vdW-DF2": -1.55, "r²SCAN+rVV10": -1.62, "optB88-vdW": -1.47, "RPBE": -1.36}}]}, {"dose": "O2", "sum": "9 O2(g) + 2 CHC* + 2 CH* + C* → 7 CO2(g) + 2 H2O(g) + 2 O*", "steps": [{"step": "O2(g) → O2*", "times": "9", "rev-vdW-DF2": [-1.7, 0.0, 5.2, 5.1, 5.1], "r²SCAN+rVV10": [-1.71, 0.0, 5.2, 5.1, 5.1], "optB88-vdW": [-1.73, 0.0, 5.2, 5.1, 5.1], "RPBE": [-0.92, 0.0, 5.2, 5.1, 5.1]}, {"step": "O2* → 2 O*", "times": "9", "rev-vdW-DF2": [-2.72, 0.09, 12.3, 12.4, 12.5], "r²SCAN+rVV10": [-2.93, 0.15, 11.6, 11.9, 12.0], "optB88-vdW": [-2.72, 0.08, 12.4, 12.5, 12.6], "RPBE": [-2.58, 0.11, 12.0, 12.2, 12.3], "bonds_at_the_saddle": "O–O 1.65 Å", "log10_prefactor": 13.2}, {"step": "CHC* + O* → CHCO*", "times": "2", "rev-vdW-DF2": [-0.22, 1.61, -4.2, -1.2, 0.9], "r²SCAN+rVV10": [-0.03, 1.78, -6.0, -2.7, -0.3], "optB88-vdW": [-0.32, 1.57, -3.7, -0.8, 1.3], "RPBE": [-0.56, 1.57, -3.8, -0.9, 1.2], "bonds_at_the_saddle": "C–O 1.90 Å", "log10_prefactor": 13.0}, {"step": "CHCO* → CO* + CH*", "times": "2", "values": "as above"}, {"step": "CH* + O* → HCO*", "times": "4", "rev-vdW-DF2": [0.4, 1.68, -4.6, -1.5, 0.7], "r²SCAN+rVV10": [0.52, 1.84, -6.3, -2.9, -0.4], "optB88-vdW": [0.36, 1.69, -4.6, -1.5, 0.7], "RPBE": [0.28, 1.66, -4.4, -1.3, 0.9], "bonds_at_the_saddle": "C–O 1.81 Å", "log10_prefactor": 13.3}, {"step": "HCO* → CO* + H*", "times": "4", "rev-vdW-DF2": [-1.08, 0.34, 10.3, 10.8, 11.2], "r²SCAN+rVV10": [-1.15, 0.31, 10.7, 11.2, 11.5], "optB88-vdW": [-1.01, 0.39, 9.8, 10.4, 10.9], "RPBE": [-1.15, 0.35, 10.2, 10.8, 11.2], "bonds_at_the_saddle": "C–H 1.19 Å", "log10_prefactor": 13.9}, {"step": "C* + O* → CO*", "rev-vdW-DF2": [-0.96, 1.84, -6.1, -2.7, -0.3], "r²SCAN+rVV10": [-0.79, 2.03, -8.2, -4.4, -1.8], "optB88-vdW": [-1.0, 1.84, -6.1, -2.7, -0.3], "RPBE": [-1.24, 1.8, -5.7, -2.4, 0.0], "bonds_at_the_saddle": "C–O 1.86 Å", "log10_prefactor": 13.5}, {"step": "CO* + O* → CO2*", "times": "7", "values": "as above"}, {"step": "CO2* → CO2(g)", "times": "7", "values": "as above"}, {"step": "H* + O* → OH*", "times": "4", "rev-vdW-DF2": [0.29, 1.29, 0.6, 2.9, 4.5], "r²SCAN+rVV10": [0.29, 1.4, -0.6, 1.9, 3.7], "optB88-vdW": [0.25, 1.3, 0.4, 2.8, 4.4], "RPBE": [0.3, 1.27, 0.8, 3.1, 4.7], "bonds_at_the_saddle": "O–H 1.36 Å", "log10_prefactor": 14.2}, {"step": "2 OH* → H2O* + O*", "times": "2", "rev-vdW-DF2": [-0.26, 0.11, 12.1, 12.2, 12.2], "r²SCAN+rVV10": [-0.11, 0.26, 10.5, 10.9, 11.1], "optB88-vdW": [-0.26, 0.11, 12.1, 12.2, 12.2], "RPBE": [-0.53, 0.0, 13.0, 13.1, 13.1], "bonds_at_the_saddle": "O–H 1.32 Å, H–O 1.14 Å", "log10_prefactor": 13.2}, {"step": "H2O* → H2O(g)", "times": "2", "rev-vdW-DF2": [0.5, 0.5, 10.1, 10.8, 11.3], "r²SCAN+rVV10": [0.64, 0.64, 8.6, 9.6, 10.2], "optB88-vdW": [0.51, 0.51, 10.0, 10.7, 11.2], "RPBE": [0.08, 0.08, 13.0, 13.1, 13.1], "log10_prefactor": 15.2}]}]}, "competing_reactions": {"fastest_steps_of_each_reactant_and_ligand": {"Rh(C2H4)2(acac)*": [{"step": "Rh(C2H4)2(acac)* → Rh(CH3C(O)CHC(CH2)O)(C2H4)2* + H*", "values": "as above"}, {"step": "Rh(C2H4)2(acac)* → Rh(C2H4)(acac)* + C2H4*", "note": "Its top is the highest of several saddles.", "rev-vdW-DF2": [-0.13, 0.38, 9.3, 10.0, 10.4], "r²SCAN+rVV10": [-0.14, 0.44, 8.7, 9.4, 10.0], "optB88-vdW": [-0.09, 0.43, 8.8, 9.6, 10.1], "RPBE": [-0.2, 0.51, 8.0, 8.9, 9.5], "bonds_at_the_saddle": "Rh–C 2.12 Å", "log10_prefactor": 13.3}, {"step": "Rh(C2H4)2(acac)* → Rh(C2H4)2* + acac*", "rev-vdW-DF2": [0.0, 0.45, 9.1, 9.9, 10.5], "r²SCAN+rVV10": [0.02, 0.56, 7.9, 8.9, 9.7], "optB88-vdW": [0.07, 0.45, 9.0, 9.9, 10.5], "RPBE": [-0.17, 0.38, 9.8, 10.5, 11.0], "bonds_at_the_saddle": "Rh–O 2.90 Å", "log10_prefactor": 13.9}, {"step": "Rh(C2H4)2(acac)* → Rh(C2H4)2(acac)(g)", "rev-vdW-DF2": [2.46, 2.46, -6.2, -1.6, 1.6], "r²SCAN+rVV10": [3.12, 3.12, -13.2, -7.4, -3.3], "optB88-vdW": [2.48, 2.48, -6.4, -1.8, 1.4], "RPBE": [-0.47, 0.0, 13.0, 13.1, 13.1], "log10_prefactor": 20.0}], "O2*": [{"step": "O2* → 2 O*", "values": "as above"}, {"step": "O2* → O2(g)", "rev-vdW-DF2": [1.7, 1.7, -1.0, 2.1, 4.2], "r²SCAN+rVV10": [1.71, 1.71, -1.1, 2.0, 4.1], "optB88-vdW": [1.73, 1.73, -1.3, 1.8, 3.9], "RPBE": [0.92, 0.92, 7.3, 8.9, 10.0], "log10_prefactor": 17.0}], "NH3*": [{"step": "NH3* → NH3(g)", "rev-vdW-DF2": [1.14, 1.14, 4.3, 6.2, 7.5], "r²SCAN+rVV10": [1.26, 1.26, 3.0, 5.1, 6.5], "optB88-vdW": [1.13, 1.13, 4.4, 6.2, 7.5], "RPBE": [0.59, 0.59, 10.1, 11.0, 11.6], "log10_prefactor": 16.2}, {"step": "acac* + NH3* → Hacac* + NH2*", "rev-vdW-DF2": [0.24, 0.91, 2.9, 4.5, 5.6], "r²SCAN+rVV10": [0.23, 0.92, 2.8, 4.3, 5.5], "optB88-vdW": [0.29, 0.9, 3.0, 4.6, 5.7], "RPBE": [0.36, 0.97, 2.2, 3.9, 5.1], "bonds_at_the_saddle": "N–H 1.76 Å, O–H 1.02 Å", "log10_prefactor": 12.5}, {"step": "NH3* + O* → NH2* + OH*", "rev-vdW-DF2": [0.42, 1.04, 2.2, 4.0, 5.2], "r²SCAN+rVV10": [0.34, 1.04, 2.1, 3.9, 5.2], "optB88-vdW": [0.44, 1.03, 2.2, 4.0, 5.3], "RPBE": [0.59, 1.06, 1.9, 3.7, 5.0], "bonds_at_the_saddle": "N–H 2.11 Å, H–O 0.99 Å", "log10_prefactor": 13.1}, {"step": "NH3* → NH2* + H*", "rev-vdW-DF2": [0.13, 1.37, -0.7, 1.6, 3.2], "r²SCAN+rVV10": [0.05, 1.38, -0.8, 1.5, 3.1], "optB88-vdW": [0.19, 1.42, -1.3, 1.1, 2.7], "RPBE": [0.29, 1.52, -2.3, 0.2, 2.0], "bonds_at_the_saddle": "N–H 1.43 Å", "log10_prefactor": 13.6}], "C2H4*": [{"step": "C2H4* → CH2CH* + H*", "values": "as above"}, {"step": "C2H4* → C2H4(g)", "rev-vdW-DF2": [1.26, 1.26, 3.3, 5.4, 6.9], "r²SCAN+rVV10": [1.49, 1.49, 0.7, 3.3, 5.1], "optB88-vdW": [1.23, 1.23, 3.6, 5.7, 7.2], "RPBE": [0.51, 0.51, 11.2, 12.0, 12.5], "log10_prefactor": 16.5}, {"step": "C2H4* → 2 CH2*", "rev-vdW-DF2": [0.23, 1.23, 0.4, 2.6, 4.1], "r²SCAN+rVV10": [0.11, 1.25, 0.2, 2.4, 3.9], "optB88-vdW": [0.42, 1.32, -0.6, 1.7, 3.4], "RPBE": [0.47, 1.39, -1.3, 1.1, 2.8], "bonds_at_the_saddle": "C–C 1.97 Å", "log10_prefactor": 13.4}], "acac*": [{"step": "acac* → CH3C(O)CHC(CH2)O* + H*", "rev-vdW-DF2": [-0.29, 0.39, 10.5, 11.1, 11.4], "r²SCAN+rVV10": [-0.41, 0.32, 11.2, 11.6, 11.9], "optB88-vdW": [-0.25, 0.46, 9.8, 10.4, 10.9], "RPBE": [-0.26, 0.43, 10.1, 10.7, 11.2], "bonds_at_the_saddle": "C–H 1.42 Å", "log10_prefactor": 14.5}, {"step": "acac* + O* → CH3C(O)CHC(CH2)O* + OH*", "rev-vdW-DF2": [0.0, 1.11, 3.2, 5.0, 6.3], "r²SCAN+rVV10": [-0.12, 1.1, 3.3, 5.1, 6.4], "optB88-vdW": [0.01, 1.17, 2.5, 4.4, 5.8], "RPBE": [0.04, 1.17, 2.6, 4.5, 5.9], "bonds_at_the_saddle": "C–H 1.43 Å, H–O 1.35 Å", "log10_prefactor": 14.8}, {"step": "acac* + NH3* → Hacac* + NH2*", "values": "as above"}]}, "the_precursor_alone": {"about": "One dose and purge of the precursor on the clean face at 400 °C, in rev-vdW-DF2's simulation.", "gases_given_off_less_taken_up_per_nm2": {"H2(g)": 11, "CO(g)": 4.7, "C2H4(g)": 3.1, "Rh(C2H4)2(acac)(g)": -2.4, "C2H2(g)": 0.052, "CH2CO(g)": 0.022}, "left_on_each_nm2": {"C2*": 4.1, "C*": 1.8, "CHC*": 0.056}, "one_of_its_routes": "Rh(C2H4)2(acac)(g) → Rh(s) + 2 C2H4(g) + 2 CO(g) + 7/2 H2(g) + 3/2 C2*", "steps": [{"step": "Rh(C2H4)2(acac)(g) → Rh(C2H4)2(acac)*", "values": "as above"}, {"step": "Rh(C2H4)2(acac)* → Rh(C2H4)2* + acac*", "values": "as above"}, {"step": "acac* → CH3C(O)CHC(CH2)O* + H*", "values": "as above"}, {"step": "CH3C(O)CHC(CH2)O* → CH2C(O)CHC(CH2)O* + H*", "values": "as above"}, {"step": "CH2C(O)CHC(CH2)O* → CH2C(O)CHC(CH)O* + H*", "values": "as above"}, {"step": "CH2C(O)CHC(CH)O* → CH2C(O)CHCO* + CH*", "values": "as above"}, {"step": "Rh(C2H4)2* → Rh(C2H4)* + C2H4*", "values": "as above"}, {"step": "CH2C(O)CHCO* → CH2C(CH)O* + CO*", "values": "as above"}, {"step": "CH2C(CH)O* → CH2C(C)O* + H*", "values": "as above"}, {"step": "CH2C(C)O* → CH2CO* + C*", "values": "as above"}, {"step": "Rh(C2H4)* → Rh* + C2H4*", "values": "as above"}, {"step": "CH2CO* → CHCO* + H*", "values": "as above"}, {"step": "CHCO* → CO* + CH*", "values": "as above"}, {"step": "C2H4* → C2H4(g)", "times": "2", "values": "as above"}, {"step": "CO* → CO(g)", "times": "2", "rev-vdW-DF2": [2.1, 2.1, -5.7, -1.9, 0.7], "r²SCAN+rVV10": [2.3, 2.3, -7.8, -3.7, -0.8], "optB88-vdW": [2.0, 2.0, -4.6, -1.0, 1.5], "RPBE": [1.58, 1.58, -0.2, 2.7, 4.6], "log10_prefactor": 16.6}, {"step": "CH* → C* + H*", "times": "1/2", "rev-vdW-DF2": [0.28, 1.03, 3.5, 5.2, 6.4], "r²SCAN+rVV10": [0.17, 0.98, 3.9, 5.6, 6.8], "optB88-vdW": [0.35, 1.09, 2.8, 4.6, 5.9], "RPBE": [0.37, 1.1, 2.7, 4.5, 5.9], "bonds_at_the_saddle": "C–H 1.61 Å", "log10_prefactor": 14.2}, {"step": "CH* + C* → CHC*", "times": "3/2", "rev-vdW-DF2": [0.45, 1.33, -1.1, 1.3, 3.1], "r²SCAN+rVV10": [0.57, 1.42, -2.1, 0.5, 2.4], "optB88-vdW": [0.45, 1.31, -1.0, 1.5, 3.2], "RPBE": [0.42, 1.3, -0.8, 1.6, 3.3], "bonds_at_the_saddle": "C–C 2.29 Å", "log10_prefactor": 13.0}, {"step": "CHC* → C2* + H*", "times": "3/2", "rev-vdW-DF2": [0.56, 1.32, 0.6, 2.9, 4.5], "r²SCAN+rVV10": [0.49, 1.31, 0.7, 2.9, 4.5], "optB88-vdW": [0.6, 1.36, 0.2, 2.6, 4.2], "RPBE": [0.59, 1.35, 0.3, 2.6, 4.2], "bonds_at_the_saddle": "C–H 1.63 Å", "log10_prefactor": 14.5}, {"step": "2 H* → H2*, with no saddle by assumption", "times": "7/2", "values": "as above"}, {"step": "H2* → H2(g)", "times": "7/2", "values": "as above"}, {"step": "Rh* → Rh(s)", "values": "as above"}]}, "by_thermodynamics": {"about": "Each reactant's most favourable overall reaction by itself or with the film, whatever its rate, among the calculated solids and this network's gases, by rev-vdW-DF2's free energy at 300 °C.", "Rh(C2H4)2(acac)": {"reaction": "Rh(C2H4)2(acac)(g) → Rh(s) + 17/4 C(s) + CO2(g) + 15/4 CH4(g)", "electronic energy, and free energy at 200, 300 and 400 °C with each gas at 1 bar, in eV": {"rev-vdW-DF2": [-3.92, -6.36, -6.82, -7.26], "r²SCAN+rVV10": [-3.89, -6.33, -6.79, -7.23], "optB88-vdW": [-3.87, -6.32, -6.78, -7.22], "RPBE": [-3.81, -6.25, -6.71, -7.15]}, "agreement": "The functionals agree on the sign at 300 °C, where they differ by up to 0.11 eV, or 2% of its mean size."}, "O2": {"reaction": "Rh(s) + O2(g) → RhO2(s)", "electronic energy, and free energy at 200, 300 and 400 °C with each gas at 1 bar, in eV": {"rev-vdW-DF2": [-2.83, -1.84, -1.65, -1.45], "r²SCAN+rVV10": [-3.03, -2.04, -1.85, -1.66], "optB88-vdW": [-3.05, -2.07, -1.87, -1.68], "RPBE": [-1.83, -0.85, -0.65, -0.46]}, "agreement": "The functionals agree on the sign at 300 °C, where they differ by up to 1.22 eV, or 81% of its mean size."}, "NH3": {"reaction": "NH3(g) → 3/2 H2(g) + 1/2 N2(g)", "electronic energy, and free energy at 200, 300 and 400 °C with each gas at 1 bar, in eV": {"rev-vdW-DF2": [0.84, -0.01, -0.12, -0.24], "r²SCAN+rVV10": [0.99, 0.14, 0.03, -0.09], "optB88-vdW": [0.77, -0.08, -0.19, -0.31], "RPBE": [0.8, -0.05, -0.16, -0.28]}, "agreement": "The functionals disagree on the sign at 300 °C, where they differ by up to 0.22 eV, or 176% of its mean size."}}, "decomposition_in_the_gas": {"method": "Single points in Gaussian bases in our DFT code, on PBE0-D3(BJ) structures, for the single steps that a search with the learned potential OrbMol-v2 found likeliest. Saddles have transition-state theory's rates, and bonds that break without one a ceiling, from rejoining at every collision. The rates are for 10 Pa of the vapour in 100 Pa of N2, and are forward ones alone, so less is lost where the products rejoin. Surfaces, chains and routes of several steps aren't counted, and can be far faster. Against 5 measured rates of silanes' and aluminium alkyls' eliminations at high pressure, the rates were off by a mean factor of 18.1 in ωB97M-V, 19.8 in PBE0-D3(BJ) and 86.0 in r²SCAN-D4. As free-energy barriers, in ωB97M-V, 8 differences between them of over 0.2 eV (0.68 on average) were 29% off, and 100% had the right sign. So ωB97M-V missed our pass mark (tenfold, with differences under 50% off and 85% right in sign). No transition metal's rate was checked, nor the slowing at low pressure. These rates aren't in the simulation.", "Rh(C2H4)2(acac)": {"fastest_at_400_°C": "Rh(C2H4)2(acac) → Rh(C2H4)(acac) + C2H4", "log10 of a ceiling on the calculated channels' forward rate per second at 200, 300 and 400 °C": {"ωB97M-V": [1.4, 4.4, 6.1], "PBE0-D3(BJ)": [0.0, 3.3, 5.5], "r²SCAN-D4": [-1.6, 2.0, 4.5], "ωB97M(2)": [-1.4, 2.2, 4.6], "CCSD(T)": [-1.0, 2.5, 4.9]}}, "O2": {"fastest_at_400_°C": "O2 → 2 O", "log10 of a ceiling on the calculated channels' forward rate per second at 200, 300 and 400 °C": {"ωB97M-V": [-48.3, -38.7, -32.0], "PBE0-D3(BJ)": [-49.1, -39.4, -32.5], "r²SCAN-D4": [-51.4, -41.2, -34.1], "ωB97M(2)": [-47.9, -38.4, -31.7], "CCSD(T)": [-45.8, -36.6, -30.2]}}, "NH3": {"fastest_at_400_°C": "NH3 → NH2 + H", "log10 of a ceiling on the calculated channels' forward rate per second at 200, 300 and 400 °C": {"ωB97M-V": [-38.2, -29.6, -23.6], "PBE0-D3(BJ)": [-36.8, -28.6, -22.7], "r²SCAN-D4": [-36.3, -28.1, -22.3], "ωB97M(2)": [-38.4, -29.8, -23.8], "CCSD(T)": [-37.9, -29.4, -23.5]}}}}, "simulated_growth": {"about": "Simulated every 25 °C. Growth is the metal's atoms a nm² in the last cycle, and counts from 0.15. It's unlimited, as in chemical vapour deposition, if it's over 30 or if a dose of the precursor by itself still deposits over a quarter as much after 200 to 1,900 s of it, on the shared steps, which lack any traps or routes that this cycle's add. That deposit may then still be changing, by tenfold or more. What one reactant deposits otherwise is named at about that share, and etching is a net loss of the metal. Such rates assume an endless supply of gas. Self-limited growth needn't be saturated, since the cycle may clear the residues that stop a reactant by itself. A window is where growth is self-limited, the metal's share of the deposit is within 9 at.% of the film's, the precursor doesn't go on depositing with its residues, and no foreign solid is named. One is named only if it's favoured at the end of every dose (in unlimited growth, of the precursor's), among the elements and the incomplete set of compounds, nearly all binary, that were calculated. The face also has to hold over one atom a nm² of each of its foreign elements, even if only in whole ligands, so a solid may be favoured within a window too. Of several, the one that gains most for each of its atoms is named, though another may be more stable. All four functionals put every checked deposition from a halide, a carbonyl or RuO4 too far uphill, by about half of its enthalpy's mean size, so a lack of growth, or etching, may be false even where they agree.", "doubt": "Its outcome depends on steps whose tops weren't found. The precursor's carbon has no sink in the model's main runs, so any that stays shuts the face, and limits the growth by assumption. A lack of deposition by the precursor alone, or a window's upper end, is therefore no sign that it's stable. In the other limit, if its carbon can also become graphite with no barrier, which may be too easy, the precursor alone first goes on depositing at 150 °C in rev-vdW-DF2. Only bare C atoms and chains become graphite, so any other fragments can jam the face, and delay that by over 100 K. RhO2 leaves as fast as its vapour pressure in the model allows at 350 to 400 °C in RPBE. That rate is an upper bound, and the pressure can be several powers of ten off, so any etching, onset or end of growth there is unsure. Up to 400 °C the film is etched as RhO2 in only some functionals (375 to 400 °C in RPBE), so that may be their error. At 375 °C that gas's vapour pressure is about 1e-17 Pa in rev-vdW-DF2, 1e-23 Pa in r²SCAN+rVV10, 1e-18 Pa in optB88-vdW and 1e-5 Pa in RPBE.", "rev-vdW-DF2": {"outcomes": {"50 °C": "no growth of Rh, with solid C favoured", "75 to 100 °C": "self-limited growth, with solid C favoured", "125 to 650 °C": "self-limited growth"}, "°C": [100, 150, 200, 250, 300, 350, 400], "Rh in a cycle": [1.4, 2.3, 1.8, 2.0, 2.7, 3.2, 3.3], "Rh from the precursor alone, with no sink for its carbon": [0, 0, 0, 0, 0, 0, 0], "Rh from the precursor alone, if its residues can form solids, and its carbon graphite, with no barrier": [0.028, 0.38, 3.2, 44, 410, 2700, 13000], "C left in broken ligands by its first dose": [14, 13, 10, 9.7, 10, 10, 10], "at_50_°C_where_the_cycles_give_no_growth": {"left_on_each_nm2": {"O*": 9.6, "CH*": 4.5, "CH3C*": 2.2, "CH3C(O)O*": 0.91}, "most_limiting_step": "CH* + O* → HCO*, in the dose and purge of O2. Its barrier on the bare face is 1.68 eV. Made ten times faster both ways, it raises the growth a few cycles later from 0.03 to 0.087, the most of 30 tried that pile up no residue. Over the last 20 of 200 more cycles the mean growth is 0.083 with that haste, and 0.03 without."}}, "r²SCAN+rVV10": {"outcomes": {"50 to 75 °C": "no growth of Rh, with solid C favoured", "100 to 175 °C": "self-limited growth, with solid C favoured", "200 to 650 °C": "self-limited growth"}, "°C": [100, 150, 200, 250, 300, 350, 400], "Rh in a cycle": [0.18, 1.6, 2.5, 2.3, 2.4, 3.0, 3.5], "Rh from the precursor alone, with no sink for its carbon": [0, 0, 0, 0, 0, 0.0064, 0.0066], "Rh from the precursor alone, if its residues can form solids, and its carbon graphite, with no barrier": [0.016, 0.027, 1.5, 25, 250, 1800, 8900], "C left in broken ligands by its first dose": [16, 15, 12, 12, 11, 11, 12], "at_75_°C_where_the_cycles_give_no_growth": {"left_on_each_nm2": {"O*": 14, "CH3C*": 5.1, "H*": 2.1, "CH*": 2.1}}}, "optB88-vdW": {"outcomes": {"50 °C": "no growth of Rh, with solid C favoured", "75 °C": "self-limited growth, with solid C favoured", "100 °C": "no growth of Rh, with solid RhO2 favoured", "125 to 650 °C": "self-limited growth"}, "°C": [100, 150, 200, 250, 300, 350, 400], "Rh in a cycle": [0.036, 2.8, 2.6, 2.5, 3.4, 4.0, 4.0], "Rh from the precursor alone, with no sink for its carbon": [0, 0, 0, 0.0062, 0.011, 0.013, 0.017], "Rh from the precursor alone, if its residues can form solids, and its carbon graphite, with no barrier": [0.0087, 0.78, 13, 170, 1400, 8500, 39000], "still_changing_in_the_last_cycle": "100 °C", "earlier_cycles_that_did_grow_where_the_last_doesn't,_if_ten_or_more": {"100 °C": 36}, "C left in broken ligands by its first dose": [15, 13, 12, 11, 11, 11, 11], "at_50_°C_where_the_cycles_give_no_growth": {"left_on_each_nm2": {"O*": 9.5, "CH3C(O)O*": 2.3, "CH*": 2.3, "CH2C(O)CHC(CH2)O*": 0.97}, "most_limiting_step": "The face is still slowly filling with O, of which the doses remove less than they bring."}}, "RPBE": {"outcomes": {"50 to 300 °C": "no growth of Rh, with solid RhO2 favoured", "325 to 350 °C": "no growth of Rh", "375 to 650 °C": "etching"}, "°C": [100, 150, 200, 250, 300, 350, 400], "Rh in a cycle": [0, 0, 0, 0, 0, -0.074, -1.5], "Rh from the precursor alone, with no sink for its carbon": [0, 0, 0, 0, 0, 0, 0], "Rh from the precursor alone, if its residues can form solids, and its carbon graphite, with no barrier": [0, 0, 0, 0, 0, 0, 0], "C left in broken ligands by its first dose": [0, 0, 0, 0, 0, 0, 0], "at_350_°C_where_the_cycles_give_no_growth": {"left_on_each_nm2": {"O*": 8.0}}}, "rev-vdW-DF2, if every adsorbate crowds every other": {"50 to 225 °C": "no growth of Rh, with solid C favoured", "250 to 375 °C": "no growth of Rh, with solid RhO2 favoured", "400 to 650 °C": "self-limited growth"}}, "one_simulated_cycle": {"about": "Cycle 3 of rev-vdW-DF2's simulation at 275 °C, on each nm². Only the largest amounts are given.", "doses": [{"dose": "Rh(C2H4)2(acac)", "gases_given_off_less_taken_up": {"H2(g)": 8.3, "CO2(g)": 5.8, "H2O(g)": 2.8, "Rh(C2H4)2(acac)(g)": -2.3, "CO(g)": 2.1, "C2H4(g)": 2.0}, "left_after_its_purge": {"CH*": 3.0, "CHC*": 1.5, "O*": 1.5, "C*": 1.3, "C2*": 0.76}}, {"dose": "O2", "gases_given_off_less_taken_up": {"O2(g)": -16, "CO2(g)": 8.9, "H2O(g)": 1.7, "H2(g)": 0.56}, "left_after_its_purge": {"O*": 13}}, {"dose": "NH3", "gases_given_off_less_taken_up": {"O2(g)": 0.018}, "left_after_its_purge": {"O*": 13}}]}, "simulated_window_up_to_400_°C": {"rev-vdW-DF2": "125 to 400 °C", "r²SCAN+rVV10": "200 to 400 °C", "optB88-vdW": "125 to 400 °C", "RPBE": "none", "agreement": "The functionals disagree on whether there is one.", "rev-vdW-DF2, if every adsorbate crowds every other": "400 °C", "rev-vdW-DF2, if the steps whose tops weren't found have no barrier": "150 to 400 °C", "what the precursor's own deposition leaves of each window if its carbon can also become graphite with no barrier": {"rev-vdW-DF2": "125 to 150 °C", "r²SCAN+rVV10": "none", "optB88-vdW": "125 °C"}, "caveat": "Within rev-vdW-DF2's window, a long dose of the precursor by itself favours solid C. It might go on decomposing on that solid, which the model can't show, so a real window may end far lower.", "solids_within_a_cycle": "At 275 °C rev-vdW-DF2 favours solid C after Rh(C2H4)2(acac), by 1.02 eV an atom; and RhO2 after O2, by 0.39 eV an atom; and RhO2 after NH3, by 0.39 eV an atom. The model keeps such atoms on top, for another dose to remove, so a real film may be less pure, or that solid.", "self-limited growth, without the window's other conditions": {"rev-vdW-DF2": "75 to 400 °C", "r²SCAN+rVV10": "100 to 400 °C", "optB88-vdW": "75 and 125 to 400 °C", "RPBE": "none"}}}